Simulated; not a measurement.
{"series": "On CaF₂(111), a compound of Si hands one Cl to one Ca atom, and leaves with one of the surface's halogen atoms", "what_changes": "the ligands that stay", "about": "These values are gathered from the members' own records, and the series may have further members that aren't given here. A pair of members is compared in the methods that have both. The methods disagree on it if two put it in opposite orders, each by more than any stated margin, and it's otherwise too close to tell if one is within that margin. Signs are counted likewise. A percentage is null where the mean size is within the margin. Agreement between methods doesn't show that they're right.", "quantities": [{"quantity": "the barrier from the lowest earlier minimum on the surface to the saddle, in eV", "methods_and_checks": ["A model of a step in thermal atomic layer etching. Materials and reagents are varied systematically, so this pair needn't be a known or workable etch. A star marks what is bound to the surface. Each gas is the one written molecule, though some would condense or form dimers, as those of Al and Ga do strongly. Plane-wave PAW DFT on slabs in the DFT code, with no zero-point terms. A learned potential proposed the structures, r²SCAN+rVV10 converged them, and any other method is a single point on those. This sort missed our check against the temperatures at which chlorosilanes begin to exchange Cl for F on fluoride powders, which tests only an order. Over 14 cases, the path's highest point over the free reagent in r²SCAN+rVV10 put 16 of 22 like pairs (73%) in the measured order, where the mark was 75% and chance gives 50%. No other reagent or sort of surface was tested. Si(CH₃)₄, which doesn't react, lay above SiCl₄ on 5 of the 5 fluorides that have both values, where the mark was 5 of 6. No single step's measured barrier was found. RPBE has no dispersion term, so can put a state that dispersion binds, as it does a large adsorbed molecule, far too high. The methods' agreement is therefore also counted without it. A search with twice the effort and another seed led DFT to a highest saddle or a product over 0.1 eV lower in 8 of 28 repeated cases (by up to 1.19 eV), and to another sort of outcome in 3. On bare oxides alone, it found a lower one in 4 of 7. "], "members": [{"member": "SiCl₂(CH₃)₂", "note": "F* + SiCl₂(CH₃)₂ → Cl* + SiFCl(CH₃)₂. Si goes to a bridging F of the same Ca atom. Its own record lists a doubt.", "r²SCAN+rVV10": 0.46, "HSE06-D3(BJ)": 0.45, "rev-vdW-DF2": 0.55, "RPBE": 0.86, "ωB97M-V": 0.52}, {"member": "SiCl₄", "note": "F* + SiCl₄ → Cl* + SiFCl₃. Si goes to a bridging F of the same Ca atom.", "r²SCAN+rVV10": 0.36, "HSE06-D3(BJ)": 0.37, "rev-vdW-DF2": 0.49, "RPBE": 0.83, "ωB97M-V": 0.4}, {"member": "SiHCl(CH₃)₂", "note": "F* + SiHCl(CH₃)₂ → Cl* + SiHF(CH₃)₂. Si goes to a bridging F of the same Ca atom. Another pose relaxed to a reacted state, so there may be an easier way. Its own record lists a doubt.", "r²SCAN+rVV10": 0.56, "HSE06-D3(BJ)": 0.56, "rev-vdW-DF2": 0.63, "RPBE": 0.92, "ωB97M-V": 0.61}], "agreement": {"margin": 0.03, "all methods but RPBE": {"on_each_member's_sign": {"agree": 3, "disagree": 0}, "on_each_pair's_order": {"agree": 3, "disagree": 0}}, "all methods": {"on_each_member's_sign": {"agree": 3, "disagree": 0}, "on_each_pair's_order": {"agree": 2, "disagree": 0, "too_close_to_tell": 1}}, "HSE06-D3(BJ) against r²SCAN+rVV10": {"on_each_member's_sign": {"agree": 3, "disagree": 0}, "on_each_pair's_order": {"agree": 3, "disagree": 0}, "mean_difference": 0.0, "mean_absolute_difference_as_percent_of_the_mean_size": 1.4, "mean_absolute_difference_in_changes_between_members_as_percent_of_their_mean_size": 10.0}, "rev-vdW-DF2 against r²SCAN+rVV10": {"on_each_member's_sign": {"agree": 3, "disagree": 0}, "on_each_pair's_order": {"agree": 3, "disagree": 0}, "mean_difference": 0.0967, "mean_absolute_difference_as_percent_of_the_mean_size": 21.0, "mean_absolute_difference_in_changes_between_members_as_percent_of_their_mean_size": 30.0}, "ωB97M-V against r²SCAN+rVV10": {"on_each_member's_sign": {"agree": 3, "disagree": 0}, "on_each_pair's_order": {"agree": 3, "disagree": 0}, "mean_difference": 0.05, "mean_absolute_difference_as_percent_of_the_mean_size": 10.9, "mean_absolute_difference_in_changes_between_members_as_percent_of_their_mean_size": 10.0}, "RPBE against r²SCAN+rVV10": {"on_each_member's_sign": {"agree": 3, "disagree": 0}, "on_each_pair's_order": {"agree": 2, "disagree": 0, "too_close_to_tell": 1}, "mean_difference": 0.41, "mean_absolute_difference_as_percent_of_the_mean_size": 89.1, "mean_absolute_difference_in_changes_between_members_as_percent_of_their_mean_size": 55.0}}}, {"quantity": "the largest rise on the whole way from the reactants to the products, any desorption included, in eV", "methods_and_checks": ["A model of a step in thermal atomic layer etching. Materials and reagents are varied systematically, so this pair needn't be a known or workable etch. A star marks what is bound to the surface. Each gas is the one written molecule, though some would condense or form dimers, as those of Al and Ga do strongly. Plane-wave PAW DFT on slabs in the DFT code, with no zero-point terms. A learned potential proposed the structures, r²SCAN+rVV10 converged them, and any other method is a single point on those. This sort missed our check against the temperatures at which chlorosilanes begin to exchange Cl for F on fluoride powders, which tests only an order. Over 14 cases, the path's highest point over the free reagent in r²SCAN+rVV10 put 16 of 22 like pairs (73%) in the measured order, where the mark was 75% and chance gives 50%. No other reagent or sort of surface was tested. Si(CH₃)₄, which doesn't react, lay above SiCl₄ on 5 of the 5 fluorides that have both values, where the mark was 5 of 6. No single step's measured barrier was found. RPBE has no dispersion term, so can put a state that dispersion binds, as it does a large adsorbed molecule, far too high. The methods' agreement is therefore also counted without it. A search with twice the effort and another seed led DFT to a highest saddle or a product over 0.1 eV lower in 8 of 28 repeated cases (by up to 1.19 eV), and to another sort of outcome in 3. On bare oxides alone, it found a lower one in 4 of 7. "], "members": [{"member": "SiCl₂(CH₃)₂", "note": "F* + SiCl₂(CH₃)₂ → Cl* + SiFCl(CH₃)₂. Si goes to a bridging F of the same Ca atom. Its own record lists a doubt.", "r²SCAN+rVV10": 0.56, "HSE06-D3(BJ)": 0.63, "rev-vdW-DF2": 0.55, "RPBE": 1.21, "ωB97M-V": 0.54}, {"member": "SiCl₄", "note": "F* + SiCl₄ → Cl* + SiFCl₃. Si goes to a bridging F of the same Ca atom.", "r²SCAN+rVV10": 0.52, "HSE06-D3(BJ)": 0.59, "rev-vdW-DF2": 0.49, "RPBE": 1.13, "ωB97M-V": 0.5}, {"member": "SiHCl(CH₃)₂", "note": "F* + SiHCl(CH₃)₂ → Cl* + SiHF(CH₃)₂. Si goes to a bridging F of the same Ca atom. Another pose relaxed to a reacted state, so there may be an easier way. Its own record lists a doubt.", "r²SCAN+rVV10": 0.56, "HSE06-D3(BJ)": 0.56, "rev-vdW-DF2": 0.63, "RPBE": 1.13, "ωB97M-V": 0.61}], "agreement": {"margin": 0.03, "all methods but RPBE": {"on_each_member's_sign": {"agree": 3, "disagree": 0}, "on_each_pair's_order": {"agree": 1, "disagree": 1, "too_close_to_tell": 1}}, "all methods": {"on_each_member's_sign": {"agree": 3, "disagree": 0}, "on_each_pair's_order": {"agree": 1, "disagree": 1, "too_close_to_tell": 1}}, "HSE06-D3(BJ) against r²SCAN+rVV10": {"on_each_member's_sign": {"agree": 3, "disagree": 0}, "on_each_pair's_order": {"agree": 1, "disagree": 0, "too_close_to_tell": 2}, "mean_difference": 0.0467, "mean_absolute_difference_as_percent_of_the_mean_size": 8.5, "mean_absolute_difference_in_changes_between_members_as_percent_of_their_mean_size": null}, "rev-vdW-DF2 against r²SCAN+rVV10": {"on_each_member's_sign": {"agree": 3, "disagree": 0}, "on_each_pair's_order": {"agree": 2, "disagree": 0, "too_close_to_tell": 1}, "mean_difference": 0.01, "mean_absolute_difference_as_percent_of_the_mean_size": 6.7, "mean_absolute_difference_in_changes_between_members_as_percent_of_their_mean_size": null}, "ωB97M-V against r²SCAN+rVV10": {"on_each_member's_sign": {"agree": 3, "disagree": 0}, "on_each_pair's_order": {"agree": 2, "disagree": 0, "too_close_to_tell": 1}, "mean_difference": 0.00333, "mean_absolute_difference_as_percent_of_the_mean_size": 5.5, "mean_absolute_difference_in_changes_between_members_as_percent_of_their_mean_size": null}, "RPBE against r²SCAN+rVV10": {"on_each_member's_sign": {"agree": 3, "disagree": 0}, "on_each_pair's_order": {"agree": 1, "disagree": 0, "too_close_to_tell": 2}, "mean_difference": 0.61, "mean_absolute_difference_as_percent_of_the_mean_size": 111.6, "mean_absolute_difference_in_changes_between_members_as_percent_of_their_mean_size": null}}}, {"quantity": "the saddle's energy from the gas, in eV", "methods_and_checks": ["A model of a step in thermal atomic layer etching. Materials and reagents are varied systematically, so this pair needn't be a known or workable etch. A star marks what is bound to the surface. Each gas is the one written molecule, though some would condense or form dimers, as those of Al and Ga do strongly. Plane-wave PAW DFT on slabs in the DFT code, with no zero-point terms. A learned potential proposed the structures, r²SCAN+rVV10 converged them, and any other method is a single point on those. This sort missed our check against the temperatures at which chlorosilanes begin to exchange Cl for F on fluoride powders, which tests only an order. Over 14 cases, the path's highest point over the free reagent in r²SCAN+rVV10 put 16 of 22 like pairs (73%) in the measured order, where the mark was 75% and chance gives 50%. No other reagent or sort of surface was tested. Si(CH₃)₄, which doesn't react, lay above SiCl₄ on 5 of the 5 fluorides that have both values, where the mark was 5 of 6. No single step's measured barrier was found. RPBE has no dispersion term, so can put a state that dispersion binds, as it does a large adsorbed molecule, far too high. The methods' agreement is therefore also counted without it. A search with twice the effort and another seed led DFT to a highest saddle or a product over 0.1 eV lower in 8 of 28 repeated cases (by up to 1.19 eV), and to another sort of outcome in 3. On bare oxides alone, it found a lower one in 4 of 7. "], "members": [{"member": "SiCl₂(CH₃)₂", "note": "F* + SiCl₂(CH₃)₂ → Cl* + SiFCl(CH₃)₂. Si goes to a bridging F of the same Ca atom. Its own record lists a doubt.", "r²SCAN+rVV10": -0.02, "HSE06-D3(BJ)": -0.14, "rev-vdW-DF2": 0.2, "RPBE": 1.21, "ωB97M-V": 0.05}, {"member": "SiCl₄", "note": "F* + SiCl₄ → Cl* + SiFCl₃. Si goes to a bridging F of the same Ca atom.", "r²SCAN+rVV10": -0.15, "HSE06-D3(BJ)": -0.28, "rev-vdW-DF2": 0.11, "RPBE": 1.13, "ωB97M-V": -0.09}, {"member": "SiHCl(CH₃)₂", "note": "F* + SiHCl(CH₃)₂ → Cl* + SiHF(CH₃)₂. Si goes to a bridging F of the same Ca atom. Another pose relaxed to a reacted state, so there may be an easier way. Its own record lists a doubt.", "r²SCAN+rVV10": 0.14, "HSE06-D3(BJ)": 0.03, "rev-vdW-DF2": 0.3, "RPBE": 1.13, "ωB97M-V": 0.2}], "agreement": {"margin": 0.03, "all methods but RPBE": {"on_each_member's_sign": {"agree": 0, "disagree": 2, "too_close_to_tell": 1}, "on_each_pair's_order": {"agree": 3, "disagree": 0}}, "all methods": {"on_each_member's_sign": {"agree": 0, "disagree": 2, "too_close_to_tell": 1}, "on_each_pair's_order": {"agree": 1, "disagree": 1, "too_close_to_tell": 1}}, "HSE06-D3(BJ) against r²SCAN+rVV10": {"on_each_member's_sign": {"agree": 1, "disagree": 0, "too_close_to_tell": 2}, "on_each_pair's_order": {"agree": 3, "disagree": 0}, "mean_difference": -0.12, "mean_absolute_difference_as_percent_of_the_mean_size": 116.1, "mean_absolute_difference_in_changes_between_members_as_percent_of_their_mean_size": 6.9}, "rev-vdW-DF2 against r²SCAN+rVV10": {"on_each_member's_sign": {"agree": 1, "disagree": 1, "too_close_to_tell": 1}, "on_each_pair's_order": {"agree": 3, "disagree": 0}, "mean_difference": 0.213, "mean_absolute_difference_as_percent_of_the_mean_size": 206.5, "mean_absolute_difference_in_changes_between_members_as_percent_of_their_mean_size": 34.5}, "ωB97M-V against r²SCAN+rVV10": {"on_each_member's_sign": {"agree": 2, "disagree": 0, "too_close_to_tell": 1}, "on_each_pair's_order": {"agree": 3, "disagree": 0}, "mean_difference": 0.0633, "mean_absolute_difference_as_percent_of_the_mean_size": 61.3, "mean_absolute_difference_in_changes_between_members_as_percent_of_their_mean_size": 3.4}, "RPBE against r²SCAN+rVV10": {"on_each_member's_sign": {"agree": 1, "disagree": 1, "too_close_to_tell": 1}, "on_each_pair's_order": {"agree": 1, "disagree": 1, "too_close_to_tell": 1}, "mean_difference": 1.17, "mean_absolute_difference_as_percent_of_the_mean_size": 1129.0, "mean_absolute_difference_in_changes_between_members_as_percent_of_their_mean_size": 100.0}}}, {"quantity": "the adsorption energy, in eV", "methods_and_checks": ["A model of a step in thermal atomic layer etching. Materials and reagents are varied systematically, so this pair needn't be a known or workable etch. A star marks what is bound to the surface. Each gas is the one written molecule, though some would condense or form dimers, as those of Al and Ga do strongly. Plane-wave PAW DFT on slabs in the DFT code, with no zero-point terms. A learned potential proposed the structures, r²SCAN+rVV10 converged them, and any other method is a single point on those. This sort missed our check against the temperatures at which chlorosilanes begin to exchange Cl for F on fluoride powders, which tests only an order. Over 14 cases, the path's highest point over the free reagent in r²SCAN+rVV10 put 16 of 22 like pairs (73%) in the measured order, where the mark was 75% and chance gives 50%. No other reagent or sort of surface was tested. Si(CH₃)₄, which doesn't react, lay above SiCl₄ on 5 of the 5 fluorides that have both values, where the mark was 5 of 6. No single step's measured barrier was found. RPBE has no dispersion term, so can put a state that dispersion binds, as it does a large adsorbed molecule, far too high. The methods' agreement is therefore also counted without it. A search with twice the effort and another seed led DFT to a highest saddle or a product over 0.1 eV lower in 8 of 28 repeated cases (by up to 1.19 eV), and to another sort of outcome in 3. On bare oxides alone, it found a lower one in 4 of 7. "], "members": [{"member": "SiCl₂(CH₃)₂", "note": "F* + SiCl₂(CH₃)₂ → Cl* + SiFCl(CH₃)₂. Its own record lists a doubt.", "r²SCAN+rVV10": -0.48, "HSE06-D3(BJ)": -0.59, "rev-vdW-DF2": -0.36, "RPBE": 0.35, "ωB97M-V": -0.47}, {"member": "SiCl₄", "note": "F* + SiCl₄ → Cl* + SiFCl₃. The gas is bound as an adduct, by its Si to the surface's F.", "r²SCAN+rVV10": -0.51, "HSE06-D3(BJ)": -0.66, "rev-vdW-DF2": -0.28, "RPBE": 0.7, "ωB97M-V": -0.45}, {"member": "SiHCl(CH₃)₂", "note": "F* + SiHCl(CH₃)₂ → Cl* + SiHF(CH₃)₂. Its own record lists a doubt.", "r²SCAN+rVV10": -0.42, "HSE06-D3(BJ)": -0.53, "rev-vdW-DF2": -0.33, "RPBE": 0.21, "ωB97M-V": -0.42}], "agreement": {"margin": 0.03, "all methods but RPBE": {"on_each_member's_sign": {"agree": 3, "disagree": 0}, "on_each_pair's_order": {"agree": 0, "disagree": 2, "too_close_to_tell": 1}}, "all methods": {"on_each_member's_sign": {"agree": 0, "disagree": 3}, "on_each_pair's_order": {"agree": 0, "disagree": 3}}, "HSE06-D3(BJ) against r²SCAN+rVV10": {"on_each_member's_sign": {"agree": 3, "disagree": 0}, "on_each_pair's_order": {"agree": 2, "disagree": 0, "too_close_to_tell": 1}, "mean_difference": -0.123, "mean_absolute_difference_as_percent_of_the_mean_size": 26.2, "mean_absolute_difference_in_changes_between_members_as_percent_of_their_mean_size": 44.4}, "rev-vdW-DF2 against r²SCAN+rVV10": {"on_each_member's_sign": {"agree": 3, "disagree": 0}, "on_each_pair's_order": {"agree": 0, "disagree": 1, "too_close_to_tell": 2}, "mean_difference": 0.147, "mean_absolute_difference_as_percent_of_the_mean_size": 31.2, "mean_absolute_difference_in_changes_between_members_as_percent_of_their_mean_size": 155.6}, "ωB97M-V against r²SCAN+rVV10": {"on_each_member's_sign": {"agree": 3, "disagree": 0}, "on_each_pair's_order": {"agree": 1, "disagree": 0, "too_close_to_tell": 2}, "mean_difference": 0.0233, "mean_absolute_difference_as_percent_of_the_mean_size": 5.0, "mean_absolute_difference_in_changes_between_members_as_percent_of_their_mean_size": 66.7}, "RPBE against r²SCAN+rVV10": {"on_each_member's_sign": {"agree": 0, "disagree": 3}, "on_each_pair's_order": {"agree": 0, "disagree": 2, "too_close_to_tell": 1}, "mean_difference": 0.89, "mean_absolute_difference_as_percent_of_the_mean_size": 189.4, "mean_absolute_difference_in_changes_between_members_as_percent_of_their_mean_size": 644.4}}}, {"quantity": "the reaction energy, in eV", "methods_and_checks": ["A model of a step in thermal atomic layer etching. Materials and reagents are varied systematically, so this pair needn't be a known or workable etch. A star marks what is bound to the surface. Each gas is the one written molecule, though some would condense or form dimers, as those of Al and Ga do strongly. Plane-wave PAW DFT on slabs in the DFT code, with no zero-point terms. A learned potential proposed the structures, r²SCAN+rVV10 converged them, and any other method is a single point on those. This sort missed our check against the temperatures at which chlorosilanes begin to exchange Cl for F on fluoride powders, which tests only an order. Over 14 cases, the path's highest point over the free reagent in r²SCAN+rVV10 put 16 of 22 like pairs (73%) in the measured order, where the mark was 75% and chance gives 50%. No other reagent or sort of surface was tested. Si(CH₃)₄, which doesn't react, lay above SiCl₄ on 5 of the 5 fluorides that have both values, where the mark was 5 of 6. No single step's measured barrier was found. RPBE has no dispersion term, so can put a state that dispersion binds, as it does a large adsorbed molecule, far too high. The methods' agreement is therefore also counted without it. A search with twice the effort and another seed led DFT to a highest saddle or a product over 0.1 eV lower in 8 of 28 repeated cases (by up to 1.19 eV), and to another sort of outcome in 3. On bare oxides alone, it found a lower one in 4 of 7. "], "members": [{"member": "SiCl₂(CH₃)₂", "note": "F* + SiCl₂(CH₃)₂ → Cl* + SiFCl(CH₃)₂. Its own record lists a doubt.", "r²SCAN+rVV10": -0.66, "HSE06-D3(BJ)": -0.7, "rev-vdW-DF2": -0.54, "RPBE": -0.4, "ωB97M-V": -0.66}, {"member": "SiCl₄", "note": "F* + SiCl₄ → Cl* + SiFCl₃.", "r²SCAN+rVV10": -0.73, "HSE06-D3(BJ)": -0.76, "rev-vdW-DF2": -0.59, "RPBE": -0.45, "ωB97M-V": -0.72}, {"member": "SiHCl(CH₃)₂", "note": "F* + SiHCl(CH₃)₂ → Cl* + SiHF(CH₃)₂. Its own record lists a doubt.", "r²SCAN+rVV10": -0.58, "HSE06-D3(BJ)": -0.63, "rev-vdW-DF2": -0.47, "RPBE": -0.32, "ωB97M-V": -0.58}], "agreement": {"margin": 0.03, "all methods but RPBE": {"on_each_member's_sign": {"agree": 3, "disagree": 0}, "on_each_pair's_order": {"agree": 3, "disagree": 0}}, "all methods": {"on_each_member's_sign": {"agree": 3, "disagree": 0}, "on_each_pair's_order": {"agree": 3, "disagree": 0}}, "HSE06-D3(BJ) against r²SCAN+rVV10": {"on_each_member's_sign": {"agree": 3, "disagree": 0}, "on_each_pair's_order": {"agree": 3, "disagree": 0}, "mean_difference": -0.04, "mean_absolute_difference_as_percent_of_the_mean_size": 6.1, "mean_absolute_difference_in_changes_between_members_as_percent_of_their_mean_size": 13.3}, "rev-vdW-DF2 against r²SCAN+rVV10": {"on_each_member's_sign": {"agree": 3, "disagree": 0}, "on_each_pair's_order": {"agree": 3, "disagree": 0}, "mean_difference": 0.123, "mean_absolute_difference_as_percent_of_the_mean_size": 18.8, "mean_absolute_difference_in_changes_between_members_as_percent_of_their_mean_size": 20.0}, "ωB97M-V against r²SCAN+rVV10": {"on_each_member's_sign": {"agree": 3, "disagree": 0}, "on_each_pair's_order": {"agree": 3, "disagree": 0}, "mean_difference": 0.00333, "mean_absolute_difference_as_percent_of_the_mean_size": 0.5, "mean_absolute_difference_in_changes_between_members_as_percent_of_their_mean_size": 6.7}, "RPBE against r²SCAN+rVV10": {"on_each_member's_sign": {"agree": 3, "disagree": 0}, "on_each_pair's_order": {"agree": 3, "disagree": 0}, "mean_difference": 0.267, "mean_absolute_difference_as_percent_of_the_mean_size": 40.6, "mean_absolute_difference_in_changes_between_members_as_percent_of_their_mean_size": 13.3}}}]}